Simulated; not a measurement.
{"formula": "Ba4Ge3S9Cl2", "space_group": "P6_3", "property": "relaxed structure and ground state", "method": {"name": "r²SCANh", "program": "dft", "in_general": "The crystal is relaxed with density functional theory in a plane-wave PAW code, using r²SCANh, a hybrid of r²SCAN with a tenth of exact exchange, with spin. DFT starts from a learned potential's guess (PET-MAD or PET-OMat) where that lies near the starting structure, and from the starting structure too where the guess goes far. A few collinear magnetic orders are tried wherever a moment survives, and the relaxation keeps the starting symmetry unless such an order lowers it. All this is at 0 K, for perfectly ordered crystals, without zero-point energy, spin–orbit coupling, a Hubbard U or long-range dispersion forces. Here r²SCAN relaxes each crystal first and searches its magnetic orders. r²SCANh then relaxes it again on a coarser k-mesh, and its energy is corrected to the usual mesh by the change that r²SCAN shows between the two. That leaves an error of about 2 meV per atom in an insulator, and up to 20 in a metal. Where both functionals give a crystal no moments and a gap of over 0.15 eV, and r²SCAN shows that the coarser mesh displaces its structure, that is corrected in the same way."}, "values": {"volume_Å3_per_atom": 28.57, "density_g_per_cm3": 3.64, "formation_energy_eV_per_atom": -1.641, "band_gap_eV": 3.8, "least_direct_gap_eV": 3.86, "magnetic_order": "none"}, "structure": {"cell": {"a": 9.886, "c": 12.152}, "sites": [["Ba", "2b", "1/3", "2/3", 0], ["Ba", "6c", 0.0777, 0.3295, 0.6822], ["Ge", "6c", 0.1159, 0.449, 0.3488], ["S", "6c", 0.0676, 0.7451, 0.9377], ["S", "6c", 0.085, 0.4244, 0.1722], ["S", "6c", 0.1183, 0.6662, 0.4105], ["Cl", "2a", 0, 0, 0.2131], ["Cl", "2b", "1/3", "2/3", 0.7403]], "relaxed_in": "r²SCANh", "starting_structure": "a measured one from the Crystallography Open Database", "before_relaxation": {"space_group": "P6_3", "cell": {"a": 9.82, "c": 12.054}, "sites": [["Ba", "2b", "1/3", "2/3", 0], ["Ba", "6c", 0.0785, 0.329, 0.6831], ["Ge", "6c", 0.1159, 0.4481, 0.3511], ["S", "6c", 0.0699, 0.7499, 0.9385], ["S", "6c", 0.0866, 0.4256, 0.173], ["S", "6c", 0.1166, 0.6652, 0.4149], ["Cl", "2a", 0, 0, 0.2071], ["Cl", "2b", "1/3", "2/3", 0.7396]]}}, "measured": ["Measured at an unlisted temperature: a = 9.820 Å and c = 12.054 Å (Liu et al., Dalton Transactions, 2017; COD 7041862). The relaxed volume is 2.2% larger. In the measured cell, the relaxed fractional coordinates put every atom within 0.09 Å of its measured place."], "notes_on_the_results": {"notes": ["Relaxed Ba₄Ge₃S₉Cl₂: space group P6_3, 36 atoms in the primitive cell, 28.57 Å³ per atom, 3.64 g/cm³", "Neighbours: Ba1 has 1 Cl at 3.16 Å and 6 S (3 at 3.18 and 3 at 3.20 Å). Ba2 has 2 Cl at 2.97 and 3.09 Å and 7 S at 3.22 to 3.96 Å [1 more S at 4.56 Å]. Ge has 4 S at 2.16 to 2.27 Å [GeS₄ tetrahedron, angles 103 to 114°]. S1 has 1 Ge at 2.16 Å and 3 Ba (1 at 3.18, 1 at 3.22 and 1 at 3.58 Å). S2 has 1 Ge at 2.17 Å and 4 Ba at 3.20 to 3.59 Å. S3 has 2 Ge at 2.26 and 2.27 Å (111° apart) and 2 Ba at 3.40 and 3.96 Å. Cl1 has 3 Ba at 2.97 Å. Cl2 has 4 Ba (3 at 3.09 and 1 at 3.16 Å). The shortest Ge–Ge distance is 3.73 Å.", "Formation energy: −1.641 eV per atom, from bcc Ba (space group Im-3m), Ge (space group Fd-3m), orthorhombic S₈ (space group Fddd) and Cl₂ molecules.", "Magnetism: no moments.", "r²SCAN had relaxed the crystal to 28.63 Å³ per atom.", "Band gap (r²SCANh): 3.80 eV, indirect, from M to Γ. The least direct gap is 3.86 eV, at Γ. On this structure r²SCAN's gap is 3.14 eV, and its least direct gap is 3.20 eV."]}, "run_times": {"this_calculation": ["The learned potential PET-MAD, first guess at the structure, which DFT may not use (36 atoms): 14 s on 4 vCPUs (AMD EPYC).", "r²SCAN single point, 3 runs (36 atoms): from 13 s to 19 s (both of those: 48 k-points) on 16 vCPUs (AMD EPYC), summing to 50 s.", "r²SCAN single point (36 atoms, 2×2×2 k-mesh): 12 s on 4 vCPUs (AMD EPYC).", "r²SCAN relaxation (36 atoms, 18 k-points, 7 steps): 22 s on 16 vCPUs (AMD EPYC).", "r²SCANh relaxation (36 atoms, 2×2×2 k-mesh, 5 steps): 56 s on 32 vCPUs (Intel Xeon).", "r²SCAN single point with band energies, 2 runs (36 atoms, 18 k-points): 30 s (bands at 24 k-points) and 50 s (bands at 36 k-points) on 16 vCPUs (AMD EPYC).", "r²SCANh single point (36 atoms, 2×2×2 k-mesh): 12 s on 32 vCPUs (AMD EPYC).", "Together these used 79 vCPU-minutes."]}}